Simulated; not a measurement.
{"series": "P on Si's site in different crystals, at a charge of +1, as a scatterer of heat", "what_changes": "the host, in order of its own conductivity", "about": "These values are gathered from the members' own records, and the series may have further members that aren't given here. A pair of members is compared in the methods that have both. The methods disagree on it if two put it in opposite orders, each by more than any stated margin, and it's otherwise too close to tell if one is within that margin. Signs are counted likewise. A percentage is null where the mean size is within the margin. Agreement between methods doesn't show that they're right.", "quantities": [{"quantity": "the thermal resistivity that 1e20 defects per cm³ add at 300 K, in m K/kW", "methods_and_checks": ["Each value is from VASP's force constants in that method, our T-matrix for one defect, and phono3py's Boltzmann equation, with our own sum over the three lowest branches. HSE06 and PBEsol take part of their force constants from r²SCAN, so the three aren't independent. Scattering by free carriers is left out, and for dopants that give them the measured added resistivity is typically four times r²SCAN's. For other impurities r²SCAN's is typically off by a factor of 1.6, either way. Both missed our pass mark of 1.5. Defects nearly always lower the conductivity, so the tally of signs says little here."], "members": [{"member": "ordered SiGe", "r²SCAN": 0.759, "HSE06": 0.751, "PBEsol": 0.864}, {"member": "β-Si3N4", "note": "Our conductivity of pure β-Si3N4 is 1.5 to 2 times the measured one.", "r²SCAN": 0.418, "HSE06": 0.443, "PBEsol": 0.524}, {"member": "4H-SiC", "note": "It's at 2a (0, 0, 0).", "r²SCAN": 0.093, "HSE06": 0.097, "PBEsol": 0.103}, {"member": "3C-SiC", "r²SCAN": 0.102, "HSE06": 0.11, "PBEsol": 0.118}], "agreement": {"all methods": {"on_each_member's_sign": {"agree": 4, "disagree": 0}, "on_each_pair's_order": {"agree": 6, "disagree": 0}}, "HSE06 against r²SCAN": {"on_each_member's_sign": {"agree": 4, "disagree": 0}, "on_each_pair's_order": {"agree": 6, "disagree": 0}, "mean_difference": 0.00725, "mean_absolute_difference_as_percent_of_the_mean_size": 3.3, "mean_absolute_difference_in_changes_between_members_as_percent_of_their_mean_size": 4.5}, "PBEsol against r²SCAN": {"on_each_member's_sign": {"agree": 4, "disagree": 0}, "on_each_pair's_order": {"agree": 6, "disagree": 0}, "mean_difference": 0.0593, "mean_absolute_difference_as_percent_of_the_mean_size": 17.3, "mean_absolute_difference_in_changes_between_members_as_percent_of_their_mean_size": 16.3}}}, {"quantity": "the fall in the conductivity, as a mean over directions, at 300 K with 1e20 defects per cm³, in per cent", "methods_and_checks": ["Each value is from VASP's force constants in that method, our T-matrix for one defect, and phono3py's Boltzmann equation, with our own sum over the three lowest branches. HSE06 and PBEsol take part of their force constants from r²SCAN, so the three aren't independent. Scattering by free carriers is left out, and for dopants that give them the measured added resistivity is typically four times r²SCAN's. For other impurities r²SCAN's is typically off by a factor of 1.6, either way. Both missed our pass mark of 1.5. Defects nearly always lower the conductivity, so the tally of signs says little here."], "members": [{"member": "ordered SiGe", "r²SCAN": 8.9, "HSE06": 9.1, "PBEsol": 8.5}, {"member": "β-Si3N4", "note": "Our conductivity of pure β-Si3N4 is 1.5 to 2 times the measured one.", "r²SCAN": 8.0, "HSE06": 8.4, "PBEsol": 7.9}, {"member": "4H-SiC", "note": "It's at 2a (0, 0, 0).", "r²SCAN": 3.7, "HSE06": 4.2, "PBEsol": 4.1}, {"member": "3C-SiC", "r²SCAN": 4.6, "HSE06": 5.4, "PBEsol": 5.2}], "agreement": {"margin": 1.0, "all methods": {"on_each_member's_sign": {"agree": 4, "disagree": 0}, "on_each_pair's_order": {"agree": 4, "disagree": 0, "too_close_to_tell": 2}}, "HSE06 against r²SCAN": {"on_each_member's_sign": {"agree": 4, "disagree": 0}, "on_each_pair's_order": {"agree": 4, "disagree": 0, "too_close_to_tell": 2}, "mean_difference": 0.475, "mean_absolute_difference_as_percent_of_the_mean_size": 7.5, "mean_absolute_difference_in_changes_between_members_as_percent_of_their_mean_size": 10.0}, "PBEsol against r²SCAN": {"on_each_member's_sign": {"agree": 4, "disagree": 0}, "on_each_pair's_order": {"agree": 4, "disagree": 0, "too_close_to_tell": 2}, "mean_difference": 0.125, "mean_absolute_difference_as_percent_of_the_mean_size": 6.0, "mean_absolute_difference_in_changes_between_members_as_percent_of_their_mean_size": 18.4}}}, {"quantity": "the guest's mean stiffness against being moved alone, as a change in per cent from that of the atom that it replaces", "methods_and_checks": ["Each value is from VASP's force constants in that method, our T-matrix for one defect, and phono3py's Boltzmann equation, with our own sum over the three lowest branches. HSE06 and PBEsol take part of their force constants from r²SCAN, so the three aren't independent. Scattering by free carriers is left out, and for dopants that give them the measured added resistivity is typically four times r²SCAN's. For other impurities r²SCAN's is typically off by a factor of 1.6, either way. Both missed our pass mark of 1.5."], "members": [{"member": "ordered SiGe", "r²SCAN": -12.0, "HSE06": -9.0, "PBEsol": -11.0}, {"member": "β-Si3N4", "note": "Our conductivity of pure β-Si3N4 is 1.5 to 2 times the measured one.", "r²SCAN": 24.0, "HSE06": 26.0, "PBEsol": 24.0}, {"member": "4H-SiC", "note": "It's at 2a (0, 0, 0).", "r²SCAN": 16.0, "HSE06": 19.0, "PBEsol": 17.0}, {"member": "3C-SiC", "r²SCAN": 16.0, "HSE06": 19.0, "PBEsol": 17.0}], "agreement": {"margin": 2.0, "all methods": {"on_each_member's_sign": {"agree": 4, "disagree": 0}, "on_each_pair's_order": {"agree": 5, "disagree": 0, "too_close_to_tell": 1}}, "HSE06 against r²SCAN": {"on_each_member's_sign": {"agree": 4, "disagree": 0}, "on_each_pair's_order": {"agree": 5, "disagree": 0, "too_close_to_tell": 1}, "mean_difference": 2.75, "mean_absolute_difference_as_percent_of_the_mean_size": 16.2, "mean_absolute_difference_in_changes_between_members_as_percent_of_their_mean_size": 2.8}, "PBEsol against r²SCAN": {"on_each_member's_sign": {"agree": 4, "disagree": 0}, "on_each_pair's_order": {"agree": 5, "disagree": 0, "too_close_to_tell": 1}, "mean_difference": 0.75, "mean_absolute_difference_as_percent_of_the_mean_size": 4.4, "mean_absolute_difference_in_changes_between_members_as_percent_of_their_mean_size": 2.8}}}]}